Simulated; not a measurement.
{"series": "Permittivity and gap: perovskite CaTiO₃ with n times 1 K for Ca and 1 Nb for Ti, with its cations in a quasi-random order, stress-free", "what_changes": "the share", "about": "These values are gathered from the members' own records, and the series may have further members that aren't given here. A pair of members is compared in the methods that have both. The methods disagree on it if two put it in opposite orders, each by more than any stated margin, and it's otherwise too close to tell if one is within that margin. Signs are counted likewise. A percentage is null where the mean size is within the margin. Agreement between methods doesn't show that they're right.", "quantities": [{"quantity": "1000 over the mean static permittivity", "methods_and_checks": [{"for": ["n = 0"], "about": "DFT in VASP at 0 K, in small ordered cells, from structures that the learned potential PET-MAD proposed. Each functional has its own relaxations. A ferroelectric cell's permittivity is that of one frozen domain. So a dopant or strain that makes it more polar can lower it here, and yet raise it at room temperature, by bringing the Curie point nearer. No such permittivity has a check against measurements. Of the checks against measurements that bear on such cells, r²SCAN+rVV10 passed 2 and missed 2, as the members' records say. Undoped CaTiO₃'s permittivity in r²SCAN+rVV10 is about 290 to 590 along its axes, against a measured 170 at room temperature (quoted by Železný and others)."}, {"for": ["n = 1 in 8 formula units, Ca₇KTi₇NbO₂₄", "n = 2 in 8 formula units, Ca₆K₂Ti₆Nb₂O₂₄", "n = 4 in 8 formula units, Ca₄K₄Ti₄Nb₄O₂₄"], "about": "DFT in VASP at 0 K, in small ordered cells, from structures that the learned potential PET-MAD proposed. Each functional has its own relaxations. A ferroelectric cell's permittivity is that of one frozen domain. So a dopant or strain that makes it more polar can lower it here, and yet raise it at room temperature, by bringing the Curie point nearer. No such permittivity has a check against measurements. Of the checks against measurements that bear on such cells, r²SCAN+rVV10 passed 2 and missed 3, as the members' records say. It missed the check of changes with doping and alloying. A doped cell is one arrangement in one shape of cell, either of which can decide the sign of a change. Undoped CaTiO₃'s permittivity in r²SCAN+rVV10 is about 290 to 590 along its axes, against a measured 170 at room temperature (quoted by Železný and others)."}], "members": [{"member": "n = 0", "note": "In PBEsol a direction is too flat to resolve, so the value may be as low as 0. Its own record lists a doubt.", "r²SCAN+rVV10": 2.0, "PBEsol": 0.2, "LDA": 5.2}, {"member": "n = 1 in 8 formula units, Ca₇KTi₇NbO₂₄", "note": "By formal charges, its ions' shifts give a polarisation in µC/cm² of 12.9 in r²SCAN+rVV10, 14 in PBEsol and 9.1 in the LDA. Its own record lists a doubt.", "r²SCAN+rVV10": 5.6, "PBEsol": 5.8, "LDA": 3.9}, {"member": "n = 2 in 8 formula units, Ca₆K₂Ti₆Nb₂O₂₄", "note": "As the cell repeats, its added K and Nb atoms form endless rows of sites under 4 Å apart. Its own record lists a doubt."}, {"member": "n = 4 in 8 formula units, Ca₄K₄Ti₄Nb₄O₂₄", "note": "As the cell repeats, its added K and Nb atoms form an endless network of sites under 4 Å apart. Its own record lists a doubt."}]}, {"quantity": "the permittivity between fields of ±1 MV/cm along the most polarisable axis", "methods_and_checks": [{"for": ["n = 0"], "about": "DFT in VASP at 0 K, in small ordered cells, from structures that the learned potential PET-MAD proposed. Each functional has its own relaxations. Of the checks against measurements that bear on such cells, r²SCAN+rVV10 passed none and missed 1, as the members' records say."}, {"for": ["n = 1 in 8 formula units, Ca₇KTi₇NbO₂₄", "n = 2 in 8 formula units, Ca₆K₂Ti₆Nb₂O₂₄", "n = 4 in 8 formula units, Ca₄K₄Ti₄Nb₄O₂₄"], "about": "DFT in VASP at 0 K, in small ordered cells, from structures that the learned potential PET-MAD proposed. Each functional has its own relaxations. Of the checks against measurements that bear on such cells, r²SCAN+rVV10 passed none and missed 1, as the members' records say. A doped cell is one arrangement in one shape of cell, either of which can decide the sign of a change."}], "members": [{"member": "n = 0", "note": "Its own record lists a doubt.", "r²SCAN+rVV10": 191.0, "PBEsol": 208.0}, {"member": "n = 1 in 8 formula units, Ca₇KTi₇NbO₂₄", "note": "Its own record lists a doubt.", "r²SCAN+rVV10": 174.0, "PBEsol": 184.0, "LDA": 144.0}, {"member": "n = 2 in 8 formula units, Ca₆K₂Ti₆Nb₂O₂₄", "note": "As the cell repeats, its added K and Nb atoms form endless rows of sites under 4 Å apart. Its own record lists a doubt."}, {"member": "n = 4 in 8 formula units, Ca₄K₄Ti₄Nb₄O₂₄", "note": "As the cell repeats, its added K and Nb atoms form an endless network of sites under 4 Å apart. Its own record lists a doubt."}]}, {"quantity": "the gap, in eV", "methods_and_checks": [{"for": ["n = 0"], "about": "DFT in VASP at 0 K, in small ordered cells, from structures that the learned potential PET-MAD proposed. Each functional has its own relaxations, but for the hybrids and any G₀W₀, which are on the r²SCAN+rVV10 structures. Of the checks against measurements that bear on such cells, HSE06 passed 1 and missed none, as the members' records say."}, {"for": ["n = 1 in 8 formula units, Ca₇KTi₇NbO₂₄", "n = 2 in 8 formula units, Ca₆K₂Ti₆Nb₂O₂₄", "n = 4 in 8 formula units, Ca₄K₄Ti₄Nb₄O₂₄"], "about": "DFT in VASP at 0 K, in small ordered cells, from structures that the learned potential PET-MAD proposed. Each functional has its own relaxations, but for the hybrids and any G₀W₀, which are on the r²SCAN+rVV10 structures. Of the checks against measurements that bear on such cells, HSE06 passed 1 and missed none, as the members' records say. A doped cell is one arrangement in one shape of cell, either of which can decide the sign of a change."}], "members": [{"member": "n = 0", "note": "Its own record lists a doubt.", "r²SCAN+rVV10": 2.84, "PBEsol": 2.43, "LDA": 2.42, "HSE06": 3.97, "dielectric-dependent hybrid": 3.86}, {"member": "n = 1 in 8 formula units, Ca₇KTi₇NbO₂₄", "note": "Its own record lists a doubt.", "r²SCAN+rVV10": 2.7, "PBEsol": 2.35, "LDA": 2.3, "HSE06": 3.84, "dielectric-dependent hybrid": 3.79}, {"member": "n = 2 in 8 formula units, Ca₆K₂Ti₆Nb₂O₂₄", "note": "As the cell repeats, its added K and Nb atoms form endless rows of sites under 4 Å apart. Its own record lists a doubt.", "r²SCAN+rVV10": 2.68, "PBEsol": 2.28, "LDA": 2.27, "HSE06": 3.8, "dielectric-dependent hybrid": 3.84}, {"member": "n = 4 in 8 formula units, Ca₄K₄Ti₄Nb₄O₂₄", "note": "As the cell repeats, its added K and Nb atoms form an endless network of sites under 4 Å apart. Its own record lists a doubt.", "r²SCAN+rVV10": 2.35, "PBEsol": 1.94, "LDA": 1.96, "HSE06": 3.36, "dielectric-dependent hybrid": 3.44}], "agreement": {"margin": 0.02, "all methods": {"on_each_member's_sign": {"agree": 4, "disagree": 0}, "on_each_pair's_order": {"agree": 4, "disagree": 1, "too_close_to_tell": 1}}, "PBEsol against r²SCAN+rVV10": {"on_each_member's_sign": {"agree": 4, "disagree": 0}, "on_each_pair's_order": {"agree": 5, "disagree": 0, "too_close_to_tell": 1}, "mean_difference": -0.393, "mean_absolute_difference_as_percent_of_the_mean_size": 14.9, "mean_absolute_difference_in_changes_between_members_as_percent_of_their_mean_size": 12.8}, "LDA against r²SCAN+rVV10": {"on_each_member's_sign": {"agree": 4, "disagree": 0}, "on_each_pair's_order": {"agree": 5, "disagree": 0, "too_close_to_tell": 1}, "mean_difference": -0.405, "mean_absolute_difference_as_percent_of_the_mean_size": 15.3, "mean_absolute_difference_in_changes_between_members_as_percent_of_their_mean_size": 6.7}, "HSE06 against r²SCAN+rVV10": {"on_each_member's_sign": {"agree": 4, "disagree": 0}, "on_each_pair's_order": {"agree": 5, "disagree": 0, "too_close_to_tell": 1}, "mean_difference": 1.1, "mean_absolute_difference_as_percent_of_the_mean_size": 41.6, "mean_absolute_difference_in_changes_between_members_as_percent_of_their_mean_size": 26.8}, "dielectric-dependent hybrid against r²SCAN+rVV10": {"on_each_member's_sign": {"agree": 4, "disagree": 0}, "on_each_pair's_order": {"agree": 4, "disagree": 0, "too_close_to_tell": 2}, "mean_difference": 1.09, "mean_absolute_difference_as_percent_of_the_mean_size": 41.2, "mean_absolute_difference_in_changes_between_members_as_percent_of_their_mean_size": 28.2}}}]}